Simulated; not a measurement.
{"formula": "Ba2Ni5Sn4", "space_group": "C2/m", "property": "optical response and colour of a metal", "method": {"name": "r²SCAN", "program": "dft", "known_error": "In our tests on 21 metals, its reflectance near 633 nm missed the measured one by 4 percentage points in the median, but by 19 to 28 in copper, TiN and AuAl₂, and in an earlier test by 38 in VN."}, "notes": ["The spectrum is that of independent particles, without local fields or spin–orbit coupling. The free electrons' damping isn't calculated, but taken as 0.1 eV. The transitions between bands are smeared by 0.1 eV, and their lifetimes, which would smooth peaks and dips, are left out.", "A reflectance is a flat surface's at normal incidence, and the colour is that of its mirror reflection in daylight. They and ε are means over polarisations. The film is free-standing and has that mean ε, and the sunlight is AM1.5G. The sphere is far smaller than the wavelength, and a value for a range is a mean over photon energy.", "The lowest plasmon is taken as the first energy at which ε₁ rises through zero with an ε₂ under 2, or under 5 if that zero is sharp. The strongest peak of energy loss can lie far higher. Over 8 eV ε₁ often grazes zero, so the plasmon can be many eV wide, and another zero could have counted. Its energy hasn't been tested against measurement."], "structure": {"cell": {"a": 13.144, "b": 4.274, "c": 9.608, "beta": 113.99}, "sites": [["Ba", "4i", 0.3235, 0, 0.35], ["Ni", "2a", 0, 0, 0], ["Ni", "4i", 0.1438, 0, 0.9004], ["Ni", "4i", 0.4799, 0, 0.819], ["Sn", "4i", 0.0429, 0, 0.3221], ["Sn", "4i", 0.3463, 0, 0.9448]], "relaxed_in": "r²SCAN", "starting_structure": "a guess, made by putting other elements into another crystal's structure, and relaxing or resizing it with learned potentials"}, "values": {"unscreened_plasma_energy_of_free_electrons_eV": 3.1, "least_unscreened_plasma_energy_over_polarisations_eV": 2.11, "polarisation_of_plasmon_and_onset": "in the direction in which the crystal conducts best", "lowest_plasmon_eV": 11.79, "interband_onset_eV": null, "reflectance_percent": {"450 nm": 39, "550 nm": 41, "633 nm": 48, "650 nm": 49}, "permittivity_at_633_nm": {"ε1": -1.3, "ε2": 12}, "interband_ε2": {"0.5 eV": 53, "0.75 eV": 30, "1 eV": 23, "1.25 eV": 21, "1.5 eV": 16, "2 eV": 11, "3 eV": 9.4, "5 eV": 7.2}, "plasmonic_quality_−ε1/ε2_at_633_nm": 0.11, "colour_CIELAB": {"L*": 71, "a*": 4, "b*": 4, "C*": 6}, "sunlight_absorbed_by_an_opaque_piece_percent": 48, "daylight_through_a_10_nm_film_percent": 41, "width_of_hyperbolic_range_eV": 0.0, "absorption_of_a_small_sphere_in_water_um2_per_um3": {"400 to 700 nm": 22, "700 to 1350 nm": 7.7}, "mean_interband_ε2_from_800_to_2500_nm": 26}, "ground_state": {"method": "r²SCAN", "program": "dft", "energy_above_hull_meV_per_atom": 67, "magnetic_order": "none"}, "notes_on_the_results": {"notes": ["The free electrons' plasma energy is 3.10 eV (4.1 along b, 2.8 at 7° from a and 2.1 nearly perpendicular to the ab plane). The plasmon is given for light polarised in the direction in which the crystal conducts best. That polarisation's ε₁ first rises through zero at 2.60 eV, but with an ε₂ of 8.9 that is too damped to count as a plasmon. The lowest zero that is sharp, or has little loss, is the plasmon at 11.79 eV.", "For light polarised in the direction in which the crystal conducts best, the ε₂ of the transitions between bands is already over 1 at 0.3 eV, the lowest energy that is looked at, so no onset is given. A clear window, in which it stays under 1 just above the plasmon, is looked for only where the plasmon lies under 5 eV.", "At 633 nm, by axis, ε is −3.5 + 11i at 24° from a, −2.7 + 11i along b and 2.3 + 13i at 48° from c. Depending on the polarisation, the reflectance runs from 44 to 51%, a contrast of 7 points.", "The absorption of a small sphere of it in water has no strong, clear peak between 0.5 and 5 eV, but rises to 63 μm² per μm³ by 5 eV. The sphere's plasmon needs ε₁ near −3.5 and a small ε₂.", "From 0.79 eV to 2.59 eV, ε₁ is negative for one polarisation and positive for another, and that is the widest of several such stretches. But to count as hyperbolic it has to be larger in size than ε₂ in both, and no such range is 0.05 eV wide. Within that stretch it comes nearest at 1.08 eV, where ε is −12 + 20i along b and 8.6 + 19i at 50° from c."]}, "run_times": {"this_property": ["r²SCAN single point with independent-particle optics (11 atoms, 240 k-points, 120-point k-mesh for the optics, 190 bands, k·p interpolation between the k-points): 66 s on 16 vCPUs (Intel Xeon)."]}}